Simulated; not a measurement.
{"formula": "BaSr2CaPd", "space_group": "P4/mmm", "property": "magnetic ground state among collinear orders", "method": {"name": "r²SCAN", "program": "dft", "known_error": "On metals with no moment on V to Ni or in an f shell in our tests, it told rightly whether a magnet has a net moment or is an antiferromagnet in 4 of 7, gave moments to 7 of 18 that have no magnetic order, and made weak magnets' moments several times too large. Its competing phases and elements may have used any of our builds. Put on one zero, their energies agreed within 0.13 meV per atom in nine of ten, but about one magnetic run in fifty ended in another state."}, "notes": ["The moments are spins alone, and a site's is that within a sphere whose radius is about 0.4 of its atom's shortest bond.", "r²SCAN can give a metal moments that are too large, or that the real one lacks, and can choose the wrong order."], "caution": "Some of these results are doubtful; see the notes after them.", "values": {"magnetic_order": "ferromagnetic", "kind_of_order_is_decided_in_this_method": true, "net_moment_μB_per_formula_unit": 0.48, "magnetisation_T": 0.025, "site_moments_μB": {"Ba": 0.13, "Pd": 0.06}, "spin_polarisation_at_fermi_level_percent": -44, "list_of_orders": [{"order": "parallel spins", "energy_meV_per_magnetic_atom": 0}, {"order": "no moments", "energy_meV_per_magnetic_atom": 34}]}, "structure": {"cell": {"a": 6.127, "c": 5.884}, "sites": [["Ba", "1a", 0, 0, 0], ["Sr", "2e", 0, 0.5, 0.5], ["Ca", "1c", 0.5, 0.5, 0], ["Pd", "1d", 0.5, 0.5, 0.5]], "relaxed_in": "r²SCAN", "starting_structure": "a calculated one from the Alexandria database"}, "ground_state": {"method": "r²SCAN", "program": "dft", "energy_above_hull_meV_per_atom": 37}, "notes_on_the_results": {"notes": ["By their coarse meshes of k-points, the list's energies can be several meV off.", "The polarisation is averaged over about 0.1 eV, and is negative since it favours the minority spin.", "This is the lowest state found from eight collinear starts. The list's distances and energies, per Ba, are from rougher runs with fewer k-points, on the structure relaxed from parallel spins. With the two compared states relaxed and with the full k-points, the best other state lies 13.1 meV per Ba higher. Most of the moment lies outside the spheres of the atoms that count as magnetic, so these energies aren't couplings between those atoms' spins."]}}